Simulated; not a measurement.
{"formula": "Rb3In3RhO8", "space_group": "R-3m", "property": "magnetic ordering temperature, exchange couplings and magnons", "method": {"name": "r²SCAN fit to collinear orders' energies, with a classical Monte Carlo", "program": "The DFT code and UppASD 6.0.2", "known_error": "On insulators in our tests, it came within a quarter of the measured ordering temperature for 8 of 17, and was mostly too high."}, "notes": ["These values belong to the calculated collinear order, which may well not be the real one, and another order would have others.", "The couplings are from the energies of collinear orders, with the relaxed crystal held. 6 runs were made, in cells of up to 30 atoms. The k-meshes have 48 to 50 points.", "The Curie–Weiss temperature is much rougher than an ordering temperature, and can have the wrong sign where couplings compete.", "With the same couplings, quantum spins S would have mean-field and Curie–Weiss temperatures (S + 1)/S times as large as these classical ones.", "The remaining notes are on the crystal's structure and ground state.", "r²SCAN can choose the wrong magnetic order, or give one to a crystal that really has none."], "caution": "Some of these results are doubtful; see the notes after them.", "values": {"curie_temperature_K": null}, "structure": {"cell": {"a": 6.529, "c": 19.372}, "sites": [["Rb", "9d", 0.5, 0, 0.5], ["In", "9e", 0.5, 0, 0], ["Rh", "3a", 0, 0, 0], ["O", "6c", 0, 0, 0.2765], ["O", "18h", 0.155, 0.845, 0.0543]], "relaxed_in": "r²SCAN", "starting_structure": "a calculated one from the Alexandria database"}, "ground_state": {"method": "r²SCAN", "program": "dft", "energy_above_hull_meV_per_atom": 16, "magnetic_order": "ferromagnetic", "kind_of_order_is_decided_in_this_method": false}, "notes_on_the_results": {"notes": ["The fit is too poor for any of the figures below to be given as a value. Such a misfit comes from couplings of more than two spins, from orbitals that are filled differently in different orders, or from longer couplings than could be fitted.", "They are fitted to E = −Σ J e·e over pairs of unit vectors, so a positive J favours parallel spins. There are 2 couplings, out to 7.5 Å, which take in those of longer bonds. Of the couplings, 1 is too small to tell from none, and taken as none. The fit misses the energies by 0.03 meV per spin, where those energies span 0.22 meV per spin. The spins are Rh 1.0 μB, by the orders' net moments.", "The chief couplings in meV, each with the first atom's number of such neighbours: Rh–Rh −0.03 (6 at 7.48 Å).", "All of one atom's couplings add up to: Rh −0.20 meV.", "Cooled in UppASD, the model ends in another collinear order, 0.20 meV per spin below this order. In that state the Rh–Rh pairs at 7.48 Å that are parallel in this order have a mean cosine of −1.00.", "In a classical Monte Carlo (UppASD) the cooled state orders at 0.57 K, against 0.79 K in mean field. That state isn't the collinear order that was calculated. The Curie–Weiss temperature is −0.79 K for these classical spins.", "The remaining notes are on the crystal's structure and ground state.", "The magnetic order is undecided, since the lowest states are too close to rank with confidence.", "The gap depends on the order: in r²SCAN and on the same k-points, another state, with opposed spins and no net moment, has a gap that is 0.11 eV wider.", "Without a U, the gap in r²SCAN of a compound with moments on an open d shell can be several times too narrow.", "The ground state leaves out spin–orbit coupling, which is strong on Rh, and can change or remove the moments, and with them the order and any gap."]}, "run_times": {"this_property": ["r²SCAN single point, 6 runs (30 atoms, spin-polarised): from 10 s (49 k-points) to 26 s (48 k-points) on 16 vCPUs (Intel Xeon), summing to 1.9 min.", "UppASD, classical Heisenberg Monte Carlo temperature scan with the model's ground state (1 spin and 3 couplings per cell, supercells of some thousands of spins): 18 s on 16 vCPUs (Intel Xeon).", "Together these used 36 vCPU-minutes."]}}